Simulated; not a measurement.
{"formula": "La4IrPS2", "space_group": "P2/m", "property": "relaxed structure and formation energy", "method": {"name": "r²SCAN+rVV10", "program": "dft"}, "notes": ["A learned potential took the relaxation's first steps, and DFT finished it. No distortion of lower symmetry was looked for, except any that an order of spins or orbitals brings, so the crystal may be unstable against one.", "The values with spin–orbit coupling rest on a further run, with no atom moved. All the others leave it out.", "The hull is built from a list of measured and predicted phases of these elements, in the same method. Most of those were relaxed by a learned potential and then loosely by DFT, which in a few left the potential's cell as it was.", "In our tests the cohesive energies of 22 transition metals missed by 0.4 eV per atom on average, and a compound carries its elements' errors in proportion.", "The states at the Fermi level are averaged over about 0.1 eV.", "A label such as La1 counts that element's sites, in the structure's order.", "Our list of phases has no other structure of this formula, so none was compared."], "structure": {"cell": {"a": 7.306, "b": 4.177, "c": 7.304, "beta": 108.11}, "sites": [["La", "2m", 0.2426, 0, 0.7644], ["La", "2n", 0.2462, 0.5, 0.2433], ["Ir", "1a", 0, 0, 0], ["P", "1e", 0.5, 0.5, 0], ["S", "1f", 0, 0.5, 0.5], ["S", "1g", 0.5, 0, 0.5]], "relaxed_in": "r²SCAN+rVV10", "before_relaxation": {"source": "a calculated one from the Alexandria database", "space_group": "P2/m", "cell": {"a": 7.335, "b": 4.18, "c": 7.34, "beta": 108.27}, "sites": [["La", "2m", 0.2456, 0, 0.762], ["La", "2n", 0.2455, 0.5, 0.242], ["Ir", "1a", 0, 0, 0], ["P", "1e", 0.5, 0.5, 0], ["S", "1f", 0, 0.5, 0.5], ["S", "1g", 0.5, 0, 0.5]]}}, "values": {"formation_energy_eV_per_atom": -1.841, "energy_above_hull_meV_per_atom": 68, "cohesive_energy_eV_per_atom": 6.12, "band_gap_eV": 0.0, "states_at_fermi_level_per_eV_per_atom": 0.75, "unenhanced_sommerfeld_coefficient_mJ_per_K2_per_mol_of_atoms": 1.77, "density_g_per_cm3": 6.61, "volume_Å3_per_atom": 26.48, "magnetic_order": "none", "formation_energy_with_spin_orbit_eV_per_atom": -1.832, "band_gap_with_spin_orbit_eV": 0.0, "states_at_fermi_level_with_spin_orbit_per_eV_per_atom": 0.72, "dimensions_of_bonding": 3, "is_polar": false, "nearest_neighbours_Å": {"La–Ir": 2.83, "La–P": 2.94, "La–S": 2.97}, "neighbours": {"La1": "1 Ir at 2.83 Å, 2 P at 2.97 Å and 3 S (2 at 3.02 and 1 at 3.09 Å)", "La2": "1 P at 2.94 Å, 2 Ir at 2.96 Å and 3 S (1 at 2.97 and 2 at 3.03 Å) [LaPS₃, with angles of 87, 89, 90 and 178°]", "Ir": "6 La (2 at 2.83 and 4 at 2.96 Å) [octahedron]", "P": "6 La (2 at 2.94 and 4 at 2.97 Å)", "S1": "6 La (2 at 2.97 and 4 at 3.02 Å)", "S2": "6 La (4 at 3.03 and 2 at 3.09 Å)"}, "lowest_mixture_of_other_formulas": [{"formula": "La3PS2", "space_group": "Immm", "share_of_atoms": 0.75, "formation_energy_eV_per_atom": -2.296, "structure_is_from": "Alexandria"}, {"formula": "LaIr", "space_group": "P6_3/mmc", "share_of_atoms": 0.25, "formation_energy_eV_per_atom": -0.748, "structure_is_from": "Alexandria"}], "energy_above_that_mixture_meV_per_atom": 68}, "notes_on_the_results": {"notes": ["Through its 2 P and 3 S, La1 shares edges with 8 La, and corners with 9 La (La–P/S–La 87 to 180°). Through its 1 P and 3 S, La2 shares edges with 5 La, and corners with 10 La (La–P/S–La 87 to 180°). That count leaves out Ir.", "The formation energy is relative to double hcp La, fcc Ir, black P (measured enthalpies usually start from red P or else from white P, which lies higher) and orthorhombic S₈.", "No lower state came from starting with parallel or opposed spins."], "on_the_method": {"known_error": "On compounds with a large volume per atom in our tests, it missed measured formation enthalpies by 0.06 eV per atom and volumes by 1.7% on average. Its competing phases and elements may have used any of our builds. Put on one zero, their energies agreed within 0.13 meV per atom in nine of ten, but about one magnetic run in fifty ended in another state."}}, "run_times": {"relaxation_and_ground_state": ["The learned potential PET-MAD, first guess at the structure, which DFT may not use (8 atoms): 15 s on 4 vCPUs (AMD EPYC).", "r²SCAN+rVV10 single point, 2 runs (8 atoms): 14 s (48 k-points, spin-polarised) and 16 s (144 k-points, light settings) on 4 vCPUs (AMD EPYC).", "r²SCAN+rVV10 single point, 9 runs: from 8 s (8 atoms, 144 k-points, spin-polarised, light settings) to 23 s (16 atoms, 72 k-points, spin-polarised, light settings) on 16 vCPUs (AMD EPYC), summing to 1.9 min.", "r²SCAN+rVV10 relaxation (8 atoms, 200 k-points, 5 steps): 13 s on 16 vCPUs (AMD EPYC).", "r²SCAN+rVV10 single point with band energies (8 atoms, 240 k-points, bands at 299 k-points): 16 s on 16 vCPUs (AMD EPYC).", "r²SCAN+rVV10 single point with density of states (8 atoms, 96 k-points, 768-point k-mesh for the density of states): 10 s on 16 vCPUs (AMD EPYC).", "r²SCAN+rVV10+SOC single point with density of states (8 atoms, 96 k-points, 768-point k-mesh for the density of states): 45 s on 16 vCPUs (AMD EPYC).", "Together these used 55 vCPU-minutes."]}}